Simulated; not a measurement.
{"formula": "Sr3SbP", "space_group": "Pnma", "property": "dielectric response", "method": {"name": "r²SCAN perturbation theory for the field, and r²SCAN+rVV10 finite displacements for the vibrations, at 0 K", "program": "dft", "known_error": "In our tests against measurements, in r²SCAN, electronic permittivities of main-group and closed-shell compounds were typically 4% too high (65 crystals), and static ones under 20 were 4% off (85, mostly measured at room temperature)."}, "notes": ["In our tests on crystals that have gaps under 1.5 eV and no Pb or Bi, the electronic permittivity was up to 40% off.", "The indices and the reflectance, at normal incidence, hold well below the gap and above the vibrations, and the polarisability is by Clausius and Mossotti's relation. A single permittivity is a mean over directions, and the single index and the reflectance follow from the mean electronic permittivity. The principal indices are listed lowest first, and the birefringence is their spread.", "Tensors have x along a and y in the plane of a and b, and a Born tensor is that of the atom at its site's listed position, with a row for each direction of the field. An element's sites are numbered in the structure's order.", "The listed frequencies are harmonic, at Γ and transverse, with each degenerate set given once. Stability away from Γ wasn't calculated.", "The values leave out spin–orbit coupling.", "The remaining notes are on the crystal's structure and ground state.", "The gap in r²SCAN+rVV10 is typically 20 to 30% too narrow, by our tests."], "caution": "Some of these results are doubtful; see the notes after them.", "structure": {"cell": {"a": 8.293, "b": 11.159, "c": 7.808}, "sites": [["Sr", "4c", 0.0502, 0.25, 0.117], ["Sr", "8d", 0.1942, 0.0588, 0.6906], ["Sb", "4c", 0.428, 0.25, 0.9783], ["P", "4a", 0, 0, 0]], "relaxed_in": "r²SCAN+rVV10", "starting_structure": "a guess, made by putting other elements into another crystal's structure, and relaxing or resizing it with learned potentials"}, "values": {"static_permittivity": 17.4, "electronic_permittivity": 7.11, "ionic_permittivity": 10.2, "refractive_index": 2.67, "principal_refractive_indices": [2.638, 2.654, 2.707], "birefringence": 0.069, "reflectance_below_the_gap": 0.207, "electronic_polarisability_Å3_per_formula_unit": 28.9, "static_permittivity_tensor": [[15.0, 0, 0], [0, 22.4, 0], [0, 0, 14.7]], "electronic_permittivity_tensor": [[7.33, 0, 0], [0, 7.04, 0], [0, 0, 6.96]], "born_charges_e": [{"site": "Sr1", "mean": 2.05, "tensor": [[1.97, 0, -0.33], [0, 2.2, 0], [-0.29, 0, 1.98]]}, {"site": "Sr2", "mean": 2.15, "tensor": [[2.28, 0.07, -0.09], [-0.02, 2.05, 0.39], [-0.04, 0.33, 2.11]]}, {"site": "Sb", "mean": -3.03, "tensor": [[-3.12, 0, -0.1], [0, -3.0, 0], [0.12, 0, -2.96]]}, {"site": "P", "mean": -3.32, "tensor": [[-3.41, -0.18, 0.24], [-0.27, -3.32, -0.18], [-0.17, 0.32, -3.25]]}], "infrared_active_frequencies_cm-1": [44, 56, 59, 67, 79, 82, 83, 92, 102, 103, 110, 118, 121, 123, 131, 132, 222, 226, 230, 239, 239, 244, 255, 257, 272], "permittivity_that_each_adds": [3.51, 0.84, 0.0, 1.19, 0.04, 0.2, 0.64, 0.19, 0.01, 0.02, 0.11, 0.35, 0.14, 0.13, 0.6, 0.32, 0.16, 0.2, 0.67, 0.02, 0.0, 0.47, 0.4, 0.0, 0.06], "other_optical_frequencies_cm-1": [30, 45, 52, 55, 58, 61, 62, 65, 74, 79, 81, 82, 86, 92, 95, 105, 110, 117, 117, 121, 127, 127, 131, 132, 135, 139, 158, 168, 172, 224, 241, 257], "highest_polar_longitudinal_frequency_cm-1": 283}, "ground_state": {"method": "r²SCAN+rVV10", "program": "dft", "energy_above_hull_meV_per_atom": 0, "magnetic_order": "none"}, "notes_on_the_results": {"notes": ["The least direct gap is only 1.43 eV in r²SCAN+rVV10, whose gaps are usually too narrow, so the electronic permittivity and the figures that grow with it may be too large. In our tests r²SCAN's ε∞ was 7% above measurement in GaAs, but 29% in Cu₂O, whose band edge has d states.", "Of the 10.2 that the ions add to the mean permittivity, 3.51 comes from the vibration at 44 cm⁻¹ (kinetic energy 76% Sr and 21% Sb), 1.19 from that at 67 cm⁻¹ (86% Sr and 14% Sb) and 0.84 from that at 56 cm⁻¹ (54% Sr and 43% Sb). The polar vibrations' mean frequency, weighted by what each adds and taken over inverse squares, is 62 cm⁻¹.", "The lowest optical vibration's kinetic energy is 70% Sr and 28% Sb, and the highest one's 94% P.", "The structure's symmetry forbids piezoelectricity.", "The remaining notes are on the crystal's structure and ground state.", "Learned potentials relaxed some other structures of this formula and put them higher, and DFT didn't calculate them, so one may still be lower."]}, "run_times": {"this_property": ["r²SCAN+rVV10 finite-difference Γ-point phonons with their ground state (20 atoms, 36 k-points): 3.9 min on 16 vCPUs (Intel Xeon).", "r²SCAN DFPT permittivity and Born charges with their ground state (20 atoms, 36 k-points, further k-points of its own for the field's response): 1.9 min on 16 vCPUs (Intel Xeon).", "Together these used 93 vCPU-minutes."]}}